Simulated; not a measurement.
{"formula": "Pd3BiSe", "space_group": "Imma", "property": "orbital make-up of the electronic states", "method": {"name": "r²SCAN, with Löwdin's projections of the states", "program": "our DFT code", "known_error": "In our tests on 61 crystals, our DFT code and VASP agreed within 0.05 eV on a centre and 1 point on a share nine times in ten, but another choice of orbitals often changes a share by 10 to 60% of itself, and typically moves a centre by 0.1 eV, or by 0.3 for an early metal's d and 0.7 for a metal's p."}, "notes": ["Our DFT code projects the states on free atoms' orbitals, made orthogonal by Löwdin's method, and our own script averages over energy, so counts and shares are approximate.", "A shell's centre is the mean energy of the middle 80% of its filled states, over all its element's atoms, and its marks are the means around their 10% and 90% points. Its count includes its share of the bonds, so a formally empty shell has one too.", "Energies are from the Fermi level, and states are counted down to −12 eV, or −17 for Bi 6s, Bi 6p and Se 4p. A shell may have gaps between its marks, so its centre is a mean and needn't be a level. Weight in a distant band can pull a mark far out, and the centre too.", "Densities of states are of both spins, and are converged to about 5%, except beside narrow peaks and in dips. Those at the Fermi level are averaged over about 0.1 eV, so beside a steep edge they take in its tail.", "The rest of the states lies in shells that aren't named, such as most elements' outer s, or in no orbital, as between the atoms. Most metals' empty p shells aren't projected on, so their neighbours' counts and shares take in part of that weight.", "These states are calculated without spin–orbit coupling, which would split Bi 6p and Se 4p."], "values": {"filled_shells": {"Pd 4d": {"electrons_per_atom": 9.3, "centre_eV": -2.85, "lower_mark_eV": -4.8, "upper_mark_eV": -1.1}, "Bi 6s": {"electrons_per_atom": 1.8, "centre_eV": -11.13, "lower_mark_eV": -11.7, "upper_mark_eV": -4.7}, "Bi 6p": {"electrons_per_atom": 2.9, "centre_eV": -3.34, "lower_mark_eV": -5.5, "upper_mark_eV": -0.6}, "Se 4p": {"electrons_per_atom": 4.4, "centre_eV": -4.63, "lower_mark_eV": -6.7, "upper_mark_eV": -0.9}}, "states_at_the_fermi_level_per_eV_per_atom": 0.51, "mean_states_per_eV_per_atom_in_ranges_from_the_fermi_level": {"−1.5 to 0 eV": 0.82, "−0.3 to 0 eV": 0.53, "0 to 0.3 eV": 0.47, "0 to 1.5 eV": 0.43}, "shares_at_the_fermi_level_percent": {"Pd 4d": 46, "Se 4p": 22, "Bi 6p": 20, "Bi 6s": 1, "the rest": 11}, "states_at_the_fermi_level_per_eV_per_atom_of_its_element": {"Pd 4d": 0.39, "Bi 6s": 0.034, "Bi 6p": 0.5, "Se 4p": 0.57}}, "structure": {"cell": {"a": 5.918, "b": 8.333, "c": 7.948}, "sites": [["Pd", "4e", 0, 0.25, 0.2063], ["Pd", "8g", 0.25, 0.5365, 0.25], ["Bi", "4e", 0, 0.25, 0.5513], ["Se", "4a", 0, 0, 0]], "relaxed_in": "r²SCAN", "starting_structure": "a calculated one from the Alexandria database"}, "ground_state": {"method": "r²SCAN", "program": "our DFT code", "energy_above_hull_meV_per_atom": 106, "magnetic_order": "none"}, "notes_on_the_results": {"notes": ["Within 1.5 eV of the Fermi level the density of states, per eV and atom and averaged over about 0.1 eV, is highest (1.25) at −0.95 eV. Within 1.5 eV of the Fermi level it is lowest (0.33) at +1.15 eV."]}, "run_times": {"this_property": ["Our DFT code, r²SCAN single point with density of states (10 atoms, 8×8×8 k-mesh, 14×14×14 k-mesh for the density of states): 55 s on 16 vCPUs (Intel Xeon)."]}}